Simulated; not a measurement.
{"formula": "Bi", "space_group": "Pm-3m", "property": "Bader charges", "method": {"name": "r²SCAN+rVV10, with Bader's analysis of the density", "program": "our DFT code", "known_error": "In our tests on over 100 crystals, our DFT code's and VASP's mean charges of an element differed by 0.01 e in the median, and by about 0.3 e at most, in perchlorates, where our DFT code's match a calculation with all the electrons."}, "notes": ["A Bader charge is not an oxidation state: in a salt it's usually smaller, and in an alloy it also counts how the atoms share the space.", "Our own script averages the atoms' charges, and gives any maximum of the density on a bond between two like atoms of a non-metal or metalloid to those atoms.", "The values leave out spin–orbit coupling.", "The remaining notes are on the crystal's structure and ground state.", "A measured crystal that otherwise matches it is reported with a distortion to a lower symmetry, which the calculated one lacks.", "Without spin–orbit coupling, the gap in r²SCAN+rVV10 of a compound of Pb, Bi or Po can be far wider than the real one, as it is in PbTe and Bi₂Te₃.", "r²SCAN+rVV10 can choose the wrong magnetic order, or give one to a crystal that really has none."], "caution": "The crystal's structure or ground state is in some doubt; see the notes after the results.", "values": {"mean_charges_e": {"Bi": 0.0}, "mean_basin_volumes_Å3": {"Bi": 34.0}}, "structure": {"cell": {"a": 3.241}, "sites": [["Bi", "1a", 0, 0, 0]], "relaxed_in": "r²SCAN+rVV10", "starting_structure": "a calculated one from the Materials Project"}, "ground_state": {"method": "r²SCAN+rVV10", "program": "our DFT code", "energy_above_hull_meV_per_atom": 48, "magnetic_order": "antiferromagnetic"}, "notes_on_the_results": {"notes": ["The remaining notes are on the crystal's structure and ground state.", "The crystal's relaxation began in space group P2_1/m with 4 atoms in the primitive cell, and ended within 0.03 Å of the higher symmetry of space group Pm-3m.", "Another structure of this formula, a measured one (COD 9009658) in space group R-3m, lies 48 meV per atom below the crystal."]}, "run_times": {"this_property": ["Our DFT code, r²SCAN+rVV10 single point with Bader charges (4 atoms, 1,584 k-points, spin-polarised): 76 s on 16 vCPUs (AMD EPYC)."]}}